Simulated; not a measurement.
{"formula": "Al2PuCmO6", "space_group": "Cm", "property": "relaxed structure and formation energy", "method": {"name": "r²SCAN+U (U = 1 eV on Pu)", "program": "dft", "known_error": "On 18 oxides and halides of Np and Pu in our tests, each left out of the fit of its elements' energies, it missed measured formation enthalpies by 0.04 eV per atom on average, but, partly against estimated enthalpies, it put some halides 0.05 to 0.27 too low."}, "notes": ["DFT took every step of the relaxation. No distortion of lower symmetry was looked for, except any that an order of spins or orbitals brings, so the crystal may be unstable against one.", "The values with spin–orbit coupling rest on a further run, with no atom moved and the spins started along c. All the others leave it out.", "The hull is built from a list of measured and predicted phases of these elements, in the same method. Most of those were relaxed by a learned potential and then loosely by DFT, which in a few left the potential's cell as it was.", "The energies of the metals with a U, and of O₂, F₂ and Cl₂, each have a shift that is fitted to measured formation enthalpies.", "The density takes Pu's mass number as 244.", "The density takes Cm's mass number as 247.", "A label such as O1 counts that element's sites, in the structure's order.", "Our list of phases has no other structure of this formula, so none was compared.", "Nearly all the compounds of Cm from which the hull is built are copies of like elements' compounds, so a missing competing phase is likelier than usual.", "The moments on plutonium are the spins alone, without the orbital moment, which opposes the spin and is usually as large or larger. The real moments on plutonium, and their order, may be quite different, or they may vanish. With five 5f electrons plutonium's real moment is about 1 μB at most, and with six it is zero, so a larger spin here doesn't mean a larger real moment.", "The formation energy isn't corrected for spin–orbit coupling.", "In our tests on NpO₂ and PuO₂, the gap in r²SCAN+U was 0.9 to 1.4 eV too narrow (against the measured gaps in McCleskey et al., J. Appl. Phys. 113, 013515, 2013).", "r²SCAN+U can choose the wrong magnetic order, or give one to a crystal that really has none."], "caution": "Some of these results are doubtful; see the notes after them.", "structure": {"cell": {"a": 7.472, "b": 7.466, "c": 5.308, "beta": 134.4}, "sites": [["Al", "4b", 0, 0.25, 0], ["Pu", "2a", 0.0022, 0, 0.5012], ["Cm", "2a", 0.4959, 0, 0.498], ["O", "2a", 0.5538, 0, 0.0279], ["O", "2a", 0.9419, 0, 0.9649], ["O", "4b", 0.2522, 0.2092, 1.004], ["O", "4b", 0.2512, 0.2321, 0.5001]], "relaxed_in": "r²SCAN+U (U = 1 eV on Pu)", "before_relaxation": {"source": "a guess, made by putting other elements into another crystal's structure, with its cell estimated from like compounds, by learned potentials and a fit to DFT's volumes", "space_group": "Cm", "cell": {"a": 7.479, "b": 7.47, "c": 5.289, "beta": 134.63}, "sites": [["Al", "4b", 0, 0.2499, 0], ["Pu", "2a", 0.0042, 0, 0.504], ["Cm", "2a", 0.4948, 0, 0.4964], ["O", "2a", 0.5602, 0, 0.0476], ["O", "2a", 0.941, 0, 0.9522], ["O", "4b", 0.2501, 0.2126, 0.9997], ["O", "4b", 0.25, 0.2238, 0.5001]]}}, "values": {"formation_energy_eV_per_atom": -3.539, "energy_above_hull_meV_per_atom": 5, "band_gap_eV": 1.41, "gap_is_direct": false, "least_direct_gap_eV": 1.6, "density_g_per_cm3": 10.06, "volume_Å3_per_atom": 10.58, "magnetic_order": "ferrimagnetic", "kind_of_order_is_decided_in_this_method": true, "net_moment_μB_per_formula_unit": 2.0, "band_gap_with_spin_orbit_eV": 1.38, "dimensions_of_bonding": 3, "is_polar": true, "nearest_neighbours_Å": {"Al–O": 1.89, "Cm–O": 2.39, "Pu–O": 2.4}, "neighbours": {"Al": "6 O (3 at 1.89 and 3 at 1.90 Å) [AlO₆ octahedron]", "Pu": "12 O at 2.40 to 2.95 Å [distorted PuO₁₂ cuboctahedron]", "Cm": "12 O at 2.39 to 2.96 Å [distorted CmO₁₂ cuboctahedron]", "O1": "2 Al at 1.89 Å (161° apart), 2 Pu at 2.40 and 2.95 Å and 2 Cm at 2.53 and 2.82 Å", "O2": "2 Al at 1.90 Å (160° apart), 2 Cm at 2.39 and 2.96 Å and 2 Pu at 2.55 and 2.80 Å", "O3": "2 Al at 1.89 Å (161° apart), 2 Cm at 2.44 and 2.90 Å and 2 Pu at 2.46 and 2.88 Å", "O4": "2 Al at 1.90 Å (172° apart), 2 Cm at 2.52 and 2.76 Å and 2 Pu at 2.55 and 2.74 Å"}, "shortest_distances_of_other_pairs_Å": {"Al–Cm": 3.24, "Al–Pu": 3.24, "Pu–Cm": 3.7, "Al–Al": 3.73}, "lowest_mixture_of_other_formulas": [{"formula": "AlPuO3", "space_group": "Pnma", "share_of_atoms": 0.5, "formation_energy_eV_per_atom": -3.524, "structure_is_by_analogy": true}, {"formula": "AlCmO3", "space_group": "Pnma", "share_of_atoms": 0.5, "formation_energy_eV_per_atom": -3.563, "structure_is_by_analogy": true}], "energy_above_that_mixture_meV_per_atom": 5}, "notes_on_the_results": {"notes": ["Through its 6 O, Al shares faces with 4 Pu and 4 Cm, and corners with 6 Al (Al–O–Al 160 to 172°). Through its 12 O, Pu shares faces with 8 Al and 6 Cm, and corners with 12 Pu. Through its 12 O, Cm shares faces with 8 Al and 6 Pu, and corners with 12 Cm.", "The formation energy is relative to fcc Al, Pu's fitted energy, antiferromagnetic distorted double hcp Cm and O₂'s fitted energy.", "The relaxed crystal is itself among the listed phases, one built by analogy with a form of CeNdAl₂O₆.", "Plutonium and curium have no stable isotopes, so this crystal is radioactive.", "Occupations of the f shells' natural orbitals, out of 1 for each spin, with U = 1 eV on Pu: Pu, majority 1.00, 0.99 × 4, 0.06 × 2 and minority 0.05, 0.04, 0.03, 0.02 × 3, 0.01. These 5f orbitals are found without spin–orbit coupling, which would mix them, so the real states are combinations of them.", "The electrons with a U may settle in several states, and this is the lowest that a search found in this cell.", "The band gap is indirect, from Γ to the zone-boundary point k = (1, 0, −0.5). Both edges of the gap belong to the minority spin. The least direct gap within one spin lies at the zone-boundary point k = (1, 0, −0.5). Here k is in the reciprocal axes of the conventional cell."]}, "run_times": {"relaxation_and_ground_state": ["r²SCAN+U single point, 19 runs (spin-polarised): from 20 s (10 atoms, 48 k-points, light settings) to 63 s (10 atoms, 96 k-points) on 4 vCPUs (Intel Xeon), summing to 11 min.", "r²SCAN+U search for the lowest filling of the orbitals, 2 runs (10 atoms, 3×3×3 k-mesh, spin-polarised, light settings): 19 to 55 s each on 4 vCPUs (Intel Xeon).", "r²SCAN+U relaxation, 3 runs (10 atoms, spin-polarised): from 1.7 min (96 k-points, 13 steps) to 3.1 min (7×7×7 k-mesh, 7 steps) on 16 vCPUs, summing to 6.6 min.", "r²SCAN+U single point with band energies, 2 runs (10 atoms, 7×7×7 k-mesh, spin-polarised): 48 s (bands at 15 k-points) and 50 s (bands at 151 k-points) on 16 vCPUs (Intel Xeon).", "r²SCAN+U single point with band energies (10 atoms, 60 k-points, bands at 13 k-points, spin-polarised): 48 s on 4 vCPUs (Intel Xeon).", "r²SCAN+U+SOC single point with band energies (10 atoms, 60 k-points, bands at 13 k-points): 79 s on 16 vCPUs (Intel Xeon).", "Together these used 3.4 vCPU-hours."]}}